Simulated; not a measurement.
{"formula": "GdNiO2", "space_group": "C2/m", "property": "effective masses", "method": {"name": "r²SCAN+U without spin–orbit coupling or phonons, as the bare bands' conductivity masses, averaged over each edge's carriers at 300 K", "program": "The DFT code and BoltzTraP2 26.3.1"}, "notes": ["A carrier's mass is the harmonic mean over directions.", "The distance to the next band is the least at one k-point, among the states within 0.1 eV of the edge.", "Spin–orbit coupling on its heavy atoms can change the masses markedly.", "The moments are held in their order, which a real crystal may have lost at 300 K. Another order, even of nearly the same energy, can halve or double a heavy mass.", "The magnetic cell is 4 times as large as the crystal's primitive cell. That folds the bands, so the next band can be the same one, brought from another wavevector.", "These masses can depend strongly on the U, and with the same U two codes differed by a quarter in one of our tests. Real carriers in such a crystal may hop as small polarons, which are left out.", "The remaining notes are on the crystal's structure and ground state.", "In our tests on oxides, the gap in r²SCAN with a U missed measured ones by 0.5 eV on average, and was about as often too wide as too narrow.", "r²SCAN+U can choose the wrong magnetic order, or give one to a crystal that really has none."], "caution": "Some of these results are doubtful; see the notes after them.", "structure": {"cell": {"a": 6.244, "b": 3.644, "c": 5.928, "beta": 107.68}, "sites": [["Gd", "2a", 0, 0, 0], ["Ni", "2d", 0, 0.5, 0.5], ["O", "4i", 0.386, 0, 0.1801]], "relaxed_in": "r²SCAN+U (U = 2.4 eV on Ni)", "starting_structure": "a calculated one from the Alexandria database"}, "values": {"electron_mass_mₑ": 3.5, "electron_masses_by_direction_mₑ": {"at 2° from c": 2.8, "along b": 3.1, "at 2° from the normal to the bc plane": 5.4}, "electron_density_of_states_mass_mₑ": 7.4, "effective_density_of_conduction_states_at_300_K_per_cm3": 5e+20, "distance_to_the_next_conduction_band_of_its_spin_eV": 0.0, "hole_mass_mₑ": 3.5, "hole_masses_by_direction_mₑ": {"along b": 1.8, "at 3° from a": 4.4, "at 3° from the normal to the ab plane": 18}, "hole_density_of_states_mass_mₑ": 7.5, "effective_density_of_valence_states_at_300_K_per_cm3": 5.2e+20, "distance_to_the_next_valence_band_of_its_spin_eV": 0.0}, "ground_state": {"method": "r²SCAN+U", "program": "dft", "energy_above_hull_meV_per_atom": 296, "magnetic_order": "antiferromagnetic"}, "notes_on_the_results": {"notes": ["The remaining notes are on the crystal's structure and ground state.", "The lowest calculated mixture of competing phases rests on the fitted energy of Ni, with which that metal's compounds are usually off by 0.1 eV for each of its atoms, and seldom by over 0.3. Alloys and other metal-rich compounds of Ni are left out in r²SCAN+U, and one of them might lower the mixture.", "In rougher runs, whose k-points may differ, another magnetic order has nearly the lowest one's energy, and a gap in r²SCAN+U that is about 0.4 eV narrower."], "on_the_method": {"known_error": "We have no test on magnets or on bands as narrow as its electrons' and holes', whose masses depend strongly on the functional and the U, and whose real carriers often hop as small polarons."}}, "run_times": {"this_property": ["r²SCAN+U single point with band energies, 7 runs (16 atoms, 144 k-points, spin-polarised): from 34 s (bands at 2 k-points) to 92 s (bands at 320 k-points) on 16 vCPUs (AMD EPYC), summing to 7.6 min.", "BoltzTraP2, band interpolation and Boltzmann transport (16 atoms, 18 bands, 731 irreducible k-points): 42 s on 4 vCPUs (AMD EPYC).", "Together these used 2.1 vCPU-hours."]}}